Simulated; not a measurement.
{"formula": "La2Zn3Si6", "space_group": "Cmcm", "property": "orbital make-up of the electronic states", "method": {"name": "r²SCAN, with Löwdin's projections of the states", "program": "our DFT code", "known_error": "In our tests on 61 crystals, our DFT code and VASP agreed within 0.05 eV on a centre and 1 point on a share nine times in ten, but another choice of orbitals often changes a share by 10 to 60% of itself, and typically moves a centre by 0.1 eV, or by 0.3 for an early metal's d and 0.7 for a metal's p."}, "notes": ["Our DFT code projects the states on free atoms' orbitals, made orthogonal by Löwdin's method, and our own script averages over energy, so counts and shares are approximate.", "A shell's centre is the mean energy of the middle 80% of its filled states, over all its element's atoms, and its marks are the means around their 10% and 90% points. Its count includes its share of the bonds, so a formally empty shell has one too.", "In our tests against measurement (in arXiv:1505.05245 and arXiv:2007.11150), r²SCAN put the d states of Zn and Cd 1.6 to 3.2 eV too high.", "Energies are from the Fermi level, and states are counted down to −12 eV, or −17 for La 5d, Zn 3d and Si 3p. A shell may have gaps between its marks, so its centre is a mean and needn't be a level. Weight in a distant band can pull a mark far out, and the centre too.", "Densities of states are of both spins, and are converged to about 5%, except beside narrow peaks and in dips. Those at the Fermi level are averaged over about 0.1 eV, so beside a steep edge they take in its tail.", "The rest of the states lies in shells that aren't named, such as most elements' outer s, or in no orbital, as between the atoms. Most metals' empty p shells aren't projected on, so their neighbours' counts and shares take in part of that weight.", "The d shell of La is wide enough to take in part of the neighbours' states, so its weight in the filled states and at the Fermi level can be too high.", "The f shell of La is empty in the free atom, so its count is mixed in from other states, and its weight in the filled states and at the Fermi level depends much on the projection."], "values": {"filled_shells": {"La 5d": {"electrons_per_atom": 2.5, "centre_eV": -3.12, "lower_mark_eV": -8.0, "upper_mark_eV": -0.9}, "La 4f": {"electrons_per_atom": 0.2, "centre_eV": -1.83, "lower_mark_eV": -5.5, "upper_mark_eV": -0.3}, "Zn 3d": {"electrons_per_atom": 9.9, "centre_eV": -7.92, "lower_mark_eV": -8.4, "upper_mark_eV": -7.5}, "Si 3p": {"electrons_per_atom": 3.1, "centre_eV": -3.36, "lower_mark_eV": -7.8, "upper_mark_eV": -1.1}}, "states_at_the_fermi_level_per_eV_per_atom": 0.24, "mean_states_per_eV_per_atom_in_ranges_from_the_fermi_level": {"−1.5 to 0 eV": 0.27, "−0.3 to 0 eV": 0.17, "0 to 0.3 eV": 0.26, "0 to 1.5 eV": 0.39}, "shares_at_the_fermi_level_percent": {"Si 3p": 44, "La 5d": 35, "La 4f": 5, "Zn 3d": 1, "the rest": 14}, "states_at_the_fermi_level_per_eV_per_atom_of_its_element": {"La 5d": 0.46, "La 4f": 0.072, "Zn 3d": 0.011, "Si 3p": 0.2}}, "structure": {"cell": {"a": 5.87, "b": 24.631, "c": 5.863}, "sites": [["La", "4c", 0, 0.1071, 0.25], ["La", "4c", 0, 0.3926, 0.25], ["Zn", "4c", 0, 0.6636, 0.25], ["Zn", "8e", 0.2452, 0, 0], ["Si", "4c", 0, 0.5589, 0.25], ["Si", "4c", 0, 0.9381, 0.25], ["Si", "16h", 0.2066, 0.2043, 0.5434]], "relaxed_in": "r²SCAN", "starting_structure": "a guess, made by putting other elements into another crystal's structure, and relaxing or resizing it with learned potentials"}, "ground_state": {"method": "r²SCAN", "program": "our DFT code", "energy_above_hull_meV_per_atom": 46, "magnetic_order": "none"}, "notes_on_the_results": {"notes": ["Within 1.5 eV of the Fermi level the density of states, per eV and atom and averaged over about 0.1 eV, is highest (0.75) at the upper end of that range. Within 1.5 eV of the Fermi level it is lowest (0.16) at −0.15 eV."]}, "run_times": {"this_property": ["Our DFT code, r²SCAN single point with density of states (22 atoms, 6×6×6 k-mesh, 1,584-point k-mesh for the density of states): 1.7 min on 16 vCPUs (AMD EPYC)."]}}